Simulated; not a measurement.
{"material": "amorphous Dy₂Ti₂O₇ on Ge₇Sn", "family": "amorphous insulators on silicon, germanium and other cubic channels", "design": {"channel": "Ge7Sn", "host": "Dy", "guest": "Ti", "share": 0.5, "nitrogen": 0}, "what": "one cell of amorphous Dy₂Ti₂O₇", "formula": "Dy18Ti18O63", "method": "Quenched from the melt with the learned potential PET-MAD, which also gave the vibrations, and relaxed with its cell in r²SCAN (our DFT code). The gap with vibrations is from one snapshot, so its difference from the gap at rest is noisy. A gap is at Γ. It passes over one filled level for every 20 anions, and up to as many empty ones that are spread over fewer than ten atoms. The optical permittivity is from r²SCAN in VASP.", "check_against_measurements": {"summary": "This method failed its check, against internal photoemission from one group on 12 channels and photoemission from seven groups on silicon. Between channels, a change in the insulator's conduction edge over the channel's valence edge was 0.68 eV off (root mean square), where 0.5 was allowed and predicting no change gives 0.70. A change of insulator was 0.69 eV off for electrons, against 0.64, and 0.87 for holes, against 0.92. Without silica, both were about twice as far off as predicting no change. Against internal photoemission, the conduction edges of insulators other than silica lay 0.5 eV too low on silicon, on average, and 0.5 eV too high on germanium. Barriers for holes were 0.7 eV too high on average, and Al₂O₃'s and HfO₂'s on silicon 0.9 to 2.3 eV too high. Nine of the alloy channels weren't compared, SiGe among them. The channel's gap, which the barrier for electrons subtracts, is unchecked, as are the density, the permittivity and the bonds.", "properties": {}}, "known_limit": "Where our DFT code holds a lanthanide's 4f shell in the core, it uses pslibrary's PAW files with an added f projector. That projector was set by agreement with VASP, so a repeat in VASP isn't wholly independent.", "caveats": ["The learned potential treated Dy as Y. DFT has Dy with its 4f shell in the core, so the edges leave out any 4f levels.", "By our own rule, a cell is partly crystallised if its cations' strongest Bragg peak is over half a perfect crystal's. Glassy ones have 0.15 to 0.4 of it, and some lie between.", "The hybrid's gaps of these glasses can miss those of real films by about 2 eV either way. Silica's is 9.9 eV against a measured 8.9 (Afanas'ev and Stesmans, 2000)."], "quench_ps": 13.8, "partly_crystallised": false, "density_g_cm3": 6.133, "optical_permittivity_zz": 4.376, "gap_ev": {"r2scan": 3.457, "hse06": 4.654, "dielectric_dependent_pbe0": 5.213, "dielectric_dependent_pbe0_with_vibrations": 5.266}, "cations": {"Dy": {"anions_around": 7.0, "median_bond_angstrom": 2.332}, "Ti": {"anions_around": 5.333, "median_bond_angstrom": 1.917}}, "largest_force_left_ev_angstrom": 0.048, "structure_from_learned_potential": {"lattice_angstrom": [[10.968, 0.0, 0.0], [0.0, 10.968, 0.0], [0.0, 0.0, 10.968]], "sites_fractional": [["O", 0.6705, 0.7196, 0.0313], ["Dy", 0.4565, 0.2951, 0.5499], ["Dy", 0.5616, 0.9867, 0.5501], ["Dy", 0.4045, 0.0294, 0.8127], ["O", 0.0715, 0.2336, 0.605], ["O", 0.8393, 0.425, 0.3329], ["O", 0.1521, 0.6816, 0.9761], ["Dy", 0.3047, 0.3873, 0.2282], ["Dy", 0.597, 0.6055, 0.6137], ["Ti", 0.7687, 0.9839, 0.7535], ["O", 0.6583, 0.6076, 0.3818], ["O", 0.6359, 0.9636, 0.3558], ["Dy", 0.7734, 0.5389, 0.9515], ["Ti", 0.7212, 0.0757, 0.2687], ["O", 0.7928, 0.5696, 0.5859], ["O", 0.2695, 0.3638, 0.6243], ["O", 0.4585, 0.5194, 0.2491], ["O", 0.6785, 0.3635, 0.9059], ["Ti", 0.3203, 0.1242, 0.3553], ["O", 0.1489, 0.3939, 0.119], ["Ti", 0.7917, 0.8419, 0.079], ["Dy", 0.8762, 0.2261, 0.5076], ["O", 0.0315, 0.4683, 0.5206], ["O", 0.7913, 0.7701, 0.2333], ["O", 0.5274, 0.4199, 0.7094], ["Ti", 0.9355, 0.8579, 0.5332], ["O", 0.408, 0.678, 0.6975], ["Ti", 0.6102, 0.794, 0.8732], ["O", 0.0058, 0.8815, 0.3616], ["Dy", 0.0372, 0.7996, 0.8279], ["O", 0.8656, 0.1117, 0.3373], ["O", 0.2422, 0.1193, 0.7141], ["Ti", 0.311, 0.7558, 0.9779], ["O", 0.8593, 0.3544, 0.6754], ["O", 0.6394, 0.6404, 0.8121], ["O", 0.9525, 0.5799, 0.807], ["O", 0.0696, 0.0193, 0.1781], ["Dy", 0.4087, 0.6564, 0.3857], ["O", 0.9761, 0.0384, 0.5353], ["O", 0.3797, 0.2557, 0.8609], ["O", 0.7909, 0.8111, 0.4698], ["O", 0.1878, 0.6193, 0.6437], ["Ti", 0.1352, 0.6279, 0.455], ["O", 0.4257, 0.6196, 0.0107], ["O", 0.6519, 0.4999, 0.1143], ["O", 0.8822, 0.865, 0.7001], ["Dy", 0.0984, 0.4903, 0.9497], ["O", 0.052, 0.6454, 0.3053], ["O", 0.9109, 0.2209, 0.0687], ["Dy", 0.9672, 0.3594, 0.1948], ["O", 0.0278, 0.0215, 0.8179], ["O", 0.4591, 0.1142, 0.4358], ["Ti", 0.3226, 0.5327, 0.6701], ["O", 0.4247, 0.3456, 0.071], ["O", 0.1919, 0.0396, 0.4081], ["O", 0.5263, 0.7551, 0.2397], ["O", 0.2447, 0.8304, 0.8236], ["O", 0.514, 0.1476, 0.6792], ["O", 0.2314, 0.5078, 0.3912], ["Dy", 0.7164, 0.1962, 0.0171], ["O", 0.6588, 0.2203, 0.2202], ["O", 0.7533, 0.0037, 0.1231], ["O", 0.9904, 0.698, 0.5365], ["O", 0.5249, 0.1083, 0.9848], ["O", 0.4377, 0.5161, 0.5226], ["Ti", 0.0356, 0.0413, 0.3385], ["Ti", 0.5422, 0.6226, 0.1332], ["Ti", 0.3896, 0.1826, 0.0339], ["Ti", 0.2819, 0.7993, 0.6524], ["O", 0.1095, 0.2929, 0.8739], ["Dy", 0.478, 0.4394, 0.9045], ["Ti", 0.0935, 0.0509, 0.6666], ["O", 0.2953, 0.282, 0.4096], ["Dy", 0.6775, 0.2687, 0.7214], ["O", 0.4603, 0.8468, 0.9207], ["Dy", 0.0671, 0.1217, 0.9907], ["O", 0.2848, 0.473, 0.8278], ["Dy", 0.0859, 0.8023, 0.1789], ["O", 0.7511, 0.8873, 0.9095], ["O", 0.7474, 0.0807, 0.6116], ["Dy", 0.6481, 0.4086, 0.3144], ["O", 0.2517, 0.7502, 0.4658], ["O", 0.6534, 0.3095, 0.4955], ["O", 0.7682, 0.125, 0.8416], ["O", 0.3804, 0.9231, 0.6324], ["O", 0.2671, 0.0847, 0.972], ["O", 0.5424, 0.7797, 0.4893], ["Ti", 0.9223, 0.5062, 0.655], ["O", 0.278, 0.8202, 0.1193], ["O", 0.3311, 0.1717, 0.1984], ["O", 0.0516, 0.2595, 0.3681], ["Ti", 0.2399, 0.283, 0.777], ["Ti", 0.6526, 0.787, 0.3557], ["Dy", 0.8635, 0.6191, 0.3883], ["O", 0.616, 0.9051, 0.7328], ["O", 0.929, 0.499, 0.055], ["O", 0.1192, 0.8838, 0.6385], ["O", 0.95, 0.824, 0.0283], ["Ti", 0.1395, 0.3345, 0.4925]]}, "structure_after_r2scan": {"lattice_angstrom": [[11.012, -0.244, 0.125], [-0.244, 10.578, 0.226], [0.125, 0.226, 11.157]], "sites_fractional": [["O", 0.6656, 0.7348, 0.0446], ["Dy", 0.4603, 0.2987, 0.5619], ["Dy", 0.5733, 0.9926, 0.563], ["Dy", 0.3919, 0.0277, 0.8174], ["O", 0.064, 0.2348, 0.5962], ["O", 0.8425, 0.411, 0.3343], ["O", 0.1418, 0.6794, 0.9688], ["Dy", 0.2931, 0.381, 0.2269], ["Dy", 0.5929, 0.608, 0.6375], ["Ti", 0.7922, 0.9858, 0.7492], ["O", 0.6754, 0.6128, 0.3424], ["O", 0.6489, 0.9724, 0.3687], ["Dy", 0.7697, 0.5423, 0.9596], ["Ti", 0.7389, 0.0746, 0.2664], ["O", 0.7812, 0.5745, 0.5818], ["O", 0.2668, 0.3599, 0.6319], ["O", 0.4546, 0.5118, 0.2611], ["O", 0.6777, 0.3626, 0.909], ["Ti", 0.3311, 0.1236, 0.3708], ["O", 0.1389, 0.3911, 0.1169], ["Ti", 0.8146, 0.8461, 0.0638], ["Dy", 0.8739, 0.2576, 0.4974], ["O", 0.0244, 0.464, 0.5125], ["O", 0.8711, 0.7472, 0.1832], ["O", 0.5378, 0.415, 0.7168], ["Ti", 0.938, 0.8565, 0.5226], ["O", 0.3986, 0.6822, 0.7009], ["Ti", 0.6127, 0.7926, 0.8823], ["O", 0.023, 0.8846, 0.3594], ["Dy", 0.0243, 0.8016, 0.8226], ["O", 0.8808, 0.1342, 0.3263], ["O", 0.2311, 0.1168, 0.7191], ["Ti", 0.3018, 0.7531, 0.9758], ["O", 0.8619, 0.3621, 0.6725], ["O", 0.6147, 0.6289, 0.836], ["O", 0.9381, 0.5889, 0.8054], ["O", 0.0762, 0.0458, 0.1858], ["Dy", 0.4044, 0.65, 0.3946], ["O", 0.9697, 0.038, 0.5196], ["O", 0.3805, 0.25, 0.863], ["O", 0.8043, 0.8063, 0.4341], ["O", 0.1738, 0.6164, 0.6539], ["Ti", 0.1331, 0.633, 0.4555], ["O", 0.4154, 0.6192, 0.0261], ["O", 0.6343, 0.4975, 0.1082], ["O", 0.8751, 0.8473, 0.6749], ["Dy", 0.0856, 0.4813, 0.9488], ["O", 0.0735, 0.6498, 0.3046], ["O", 0.8964, 0.2018, 0.0603], ["Dy", 0.9602, 0.33, 0.1924], ["O", 0.9879, 0.0287, 0.7869], ["O", 0.4687, 0.1163, 0.448], ["Ti", 0.3089, 0.5345, 0.6768], ["O", 0.4061, 0.3431, 0.0702], ["O", 0.1939, 0.0494, 0.4328], ["O", 0.5221, 0.7614, 0.2505], ["O", 0.2421, 0.8427, 0.8221], ["O", 0.5197, 0.1435, 0.6878], ["O", 0.234, 0.5056, 0.407], ["Dy", 0.7008, 0.1893, 0.0181], ["O", 0.6669, 0.2166, 0.2198], ["O", 0.7495, 0.987, 0.1269], ["O", 0.9863, 0.6865, 0.5292], ["O", 0.5085, 0.1002, 0.9972], ["O", 0.4411, 0.5194, 0.5379], ["Ti", 0.0479, 0.0556, 0.3451], ["Ti", 0.5346, 0.627, 0.141], ["Ti", 0.3732, 0.1718, 0.0423], ["Ti", 0.2752, 0.8061, 0.6553], ["O", 0.0998, 0.286, 0.8737], ["Dy", 0.4791, 0.4434, 0.9096], ["Ti", 0.0844, 0.0612, 0.6503], ["O", 0.3119, 0.2868, 0.4159], ["Dy", 0.683, 0.2688, 0.7283], ["O", 0.4615, 0.8469, 0.914], ["Dy", 0.0437, 0.1009, 0.982], ["O", 0.2835, 0.4691, 0.8332], ["Dy", 0.0793, 0.8209, 0.1748], ["O", 0.7915, 0.8446, 0.8923], ["O", 0.7597, 0.0937, 0.6184], ["Dy", 0.6462, 0.4037, 0.3105], ["O", 0.2573, 0.7543, 0.4741], ["O", 0.6552, 0.3147, 0.4962], ["O", 0.7508, 0.1078, 0.8518], ["O", 0.3871, 0.9277, 0.6345], ["O", 0.248, 0.0815, 0.9749], ["O", 0.5525, 0.7693, 0.4958], ["Ti", 0.9171, 0.5263, 0.648], ["O", 0.2725, 0.824, 0.1087], ["O", 0.3308, 0.1622, 0.2112], ["O", 0.0769, 0.2702, 0.3594], ["Ti", 0.2388, 0.2789, 0.789], ["Ti", 0.6489, 0.7862, 0.364], ["Dy", 0.8759, 0.6184, 0.3651], ["O", 0.6372, 0.8927, 0.736], ["O", 0.9173, 0.4788, 0.0558], ["O", 0.1128, 0.8834, 0.6378], ["O", 0.9822, 0.8894, 0.0082], ["Ti", 0.1494, 0.3445, 0.4884]]}, "run_times": ["r²SCAN and HSE06 on the channel's crystal in our DFT code (8 atoms): 55 s on 16 vCPUs (Intel Xeon).", "melt, quench and vibrations of the glass with PET-MAD, 6 runs (99 atoms): 981 to 2,025 s each on 4 vCPUs (AMD EPYC, Intel Xeon).", "r²SCAN relaxation of the glass in our DFT code, 6 runs (99 atoms): 337 to 877 s each on 16 vCPUs (Intel Xeon).", "levels of the glass in our DFT code, once with HSE06 and twice with dielectric-dependent PBE0, 6 runs (99 atoms): 221 to 530 s each on 16 vCPUs (AMD EPYC, Intel Xeon).", "melt and quench of the insulator on the channel with PET-MAD, 10 runs (236 atoms): 574 to 1,165 s each on 16 vCPUs (AMD EPYC, Intel Xeon).", "r²SCAN relaxation of the stack in our DFT code, 10 runs (236 atoms): 508 to 1,145 s each on 16 vCPUs (Intel Xeon)."]}